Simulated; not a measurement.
{"formula": "Pb7SnTe8", "space_group": "Fm-3m", "property": "thermal expansion", "method": {"name": "the quasi-harmonic approximation to first order (Grüneisen's relation), by finite displacements in r²SCAN+rVV10", "program": "The DFT code for the forces and stresses, with our own scripts for the phonons and their sums", "known_error": "In our test of r²SCAN on 31 insulators without moments, mostly simple and all bonded in three dimensions, which left out unsettled results, the mean coefficient near 300 K was typically 9% from the measured one, and nine in ten were within 20%."}, "notes": ["Wavevectors q are in the reciprocal axes of the conventional cell.", "The vibrations are calculated without spin–orbit coupling, which can shift them with such heavy atoms.", "The remaining notes are on the crystal's structure and ground state.", "Without spin–orbit coupling, the gap in r²SCAN+rVV10 of a compound of Pb, Bi or Po can be far wider than the real one, as it is in PbTe and Bi₂Te₃.", "With spin–orbit coupling a gap in r²SCAN+rVV10 is usually too narrow, so it needn't be nearer the real one than the gap without."], "caution": "Some of these results are doubtful; see the notes after them.", "structure": {"cell": {"a": 12.943}, "sites": [["Pb", "4a", 0, 0, 0], ["Pb", "24d", 0, 0.25, 0.25], ["Sn", "4b", 0.5, 0.5, 0.5], ["Te", "8c", 0.25, 0.25, 0.25], ["Te", "24e", 0.2527, 0, 0]], "relaxed_in": "r²SCAN+rVV10", "starting_structure": "an ordered model of a disordered alloy, made by putting other elements into a structure from the Materials Project or the Crystallography Open Database and relaxing it with the learned potential PET-OMat"}, "values": {"mean_linear_expansion_at_300_K_1e-6_per_K": null}, "ground_state": {"method": "r²SCAN+rVV10", "program": "dft", "energy_above_hull_meV_per_atom": 2, "magnetic_order": "none"}, "notes_on_the_results": {"notes": ["The expansion isn't settled, since its modes vary too much over the zone: a set of wavevectors and a finer one give mean linear coefficients of 19.1 and 22.6 × 10⁻⁶/K. The numbers that follow may be far off, and aren't counted as results. The phonons are frozen waves at 3 special wavevectors, in supercells of up to 64 atoms, with the crystal pulled and pushed by up to 0.8%. As a check, a set that samples the zone more coarsely (one special wavevector, in a supercell of 32 atoms) gives a mean coefficient of 19.1 × 10⁻⁶/K and a mean Grüneisen parameter of 2.11. Both sets were chosen by the learned potential PET-OMAD, which gives 19.5 × 10⁻⁶/K for the mean coefficient, on a structure that the potential relaxed and DFT didn't.", "At 300 K the mean linear coefficient is 22.6 × 10⁻⁶/K. The mean coefficient is 21.0 at 100 K, 22.4 at 200 K, 22.7 at 400 K, 22.8 at 500 K and 22.8 at 700 K. By 1000 K its mean length has changed by over 1.7%, beyond which this first-order theory isn't trusted. At face value, and if the crystal stays solid, it gives 22.8 at 1000 K, 22.8 at 1300 K and an average of 22.8 from 300 to 1000 K, which isn't counted as a result. The modes and the stiffness are kept as at 0 K, so above 300 K a real crystal's coefficient usually rises further than these do.", "At 300 K the coefficient is the mean Grüneisen parameter, 2.50, times the heat capacity, 1.21 J/(K cm³), over three times the bulk modulus, 44.5 GPa by Reuss's bound, all at the volume that zero-point motion gives at 0 K. The first two multiply to the thermal pressure coefficient, by which the pressure rises at fixed volume: 3.02 MPa/K. The full quasi-harmonic approximation, which lets the crystal soften as it swells, gives 28.0 × 10⁻⁶/K, which differs by over 15%, and so isn't counted as a result. In our test on alkali halides it was 30 to 60% above measurement in PBEsol, and 10 to 25% in r²SCAN, while the first-order value was within 10% in both. Here the full approximation takes each frequency as a straight line in the strain. In our test on seven cubic crystals, a fifth to a third of its rise over the first-order value came from that simplification.", "The lowest third of the modes, at 39 cm⁻¹ on average and with 78% of their kinetic energy on Pb, have a Grüneisen parameter of 2.73, and add 8.3 × 10⁻⁶/K to the mean coefficient. For the middle third (70 cm⁻¹, 53% on Te) those are 2.80 and 8.4, and for the highest (99 cm⁻¹, 81% on Te) 1.98 and 5.9. In the coarser set of wavevectors the parameters differ from these by up to 0.98, and the frequencies by up to 10%. No mode at these wavevectors has a negative Grüneisen parameter.", "Zero-point motion changes the static crystal's volume by +0.32%, and warming to 300 K by a further +1.77%, which makes 34.59 Å³ per atom. That takes the bulk modulus from the static crystal's 45.0 GPa to 41.5. The heat capacity at 300 K is 24.7 J/(K·mol of atoms) at constant volume, and 25.9 at constant pressure.", "The calculated modes' frequencies follow, in cm⁻¹ at the volume of 0 K, with each one's Grüneisen parameter under an even pressure in brackets. At q = (1/2, 0, 0), which stands for 25.0% of the zone: 2 × 14 (3.01), 2 × 25 (6.93), 2 × 29 (3.88), 2 × 34 (5.34), 2 × 41 (6.79), 45 (1.95), 47 (1.84), 2 × 47 (1.97), 47 (1.86), 48 (1.44), 52 (1.54), 55 (2.57), 55 (2.56), 2 × 56 (2.94), 59 (1.72), 2 × 63 (5.12), 2 × 72 (4.46), 76 (1.98), 2 × 77 (3.87), 80 (1.61), 2 × 84 (1.85), 85 (2.65), 92 (1.82), 92 (2.35), 93 (2.36), 94 (2.02), 97 (2.12), 2 × 98 (1.98), 2 × 99 (1.77), 99 (1.78), 104 (1.48), 110 (1.42), 2 × 111 (1.42), 118 (1.32). At q = (1/2, 1/2, 0), which stands for 50.0% of the zone: 20 (1.21), 29 (3.74), 29 (0.75), 36 (3.20), 36 (3.10), 41 (2.15), 42 (2.41), 42 (2.08), 42 (2.29), 43 (2.24), 46 (4.91), 46 (1.89), 46 (2.08), 48 (2.27), 48 (3.38), 50 (2.11), 51 (3.50), 54 (1.62), 58 (0.92), 60 (1.26), 61 (1.08), 65 (5.11), 71 (1.70), 71 (1.49), 72 (1.46), 72 (4.46), 76 (3.37), 78 (2.37), 80 (3.00), 85 (2.63), 87 (2.60), 88 (2.39), 89 (2.50), 89 (2.57), 90 (2.75), 93 (2.45), 93 (2.28), 95 (2.44), 95 (1.91), 97 (2.36), 98 (2.05), 98 (2.00), 99 (2.12), 101 (1.71), 106 (1.58), 113 (1.50), 115 (1.44), 120 (1.36). At W, which stands for 25.0% of the zone: 27 (0.50), 27 (0.04), 2 × 28 (1.34), 34 (0.72), 35 (0.42), 2 × 36 (3.27), 41 (2.37), 2 × 42 (2.77), 44 (2.31), 46 (2.17), 2 × 47 (2.65), 51 (2.79), 2 × 53 (6.21), 67 (5.05), 68 (4.96), 68 (1.89), 69 (1.89), 2 × 70 (1.76), 71 (1.52), 73 (1.30), 2 × 73 (4.25), 75 (4.19), 76 (4.09), 2 × 77 (1.94), 85 (2.45), 88 (2.67), 92 (2.20), 2 × 92 (2.44), 93 (2.17), 2 × 94 (2.19), 98 (1.61), 99 (1.74), 2 × 103 (1.62), 107 (1.43), 109 (1.44), 2 × 111 (1.36).", "In DFT the crystal has no imaginary mode at the wavevectors that were calculated for these numbers, near the volume that zero-point motion gives it. It is stable throughout the zone in the learned potential PET-OMAD, on a structure that the potential relaxed and DFT didn't. But in the learned potentials PET-MAD and PET-OMat, which relax the structure in place of DFT, the crystal has imaginary modes of 7i and 22i cm⁻¹ at rest or under a slight strain. None of the distortions that DFT tried, frozen in with nothing relaxed, lowers its energy noticeably. If it has a very soft mode after all, so few wavevectors miss what that adds. Left out are defects, melting and other changes of phase, and any anharmonicity beyond the modes' shift with strain.", "A separate calculation of its harmonic spectrum, by frozen waves, found no imaginary mode at its own wavevectors."]}, "run_times": {"this_property": ["The learned potential PET-OMAD, relaxation, and quasi-harmonic phonons in supercells (16-atom unit cell): 75 s on 4 vCPUs (AMD EPYC).", "The learned potential PET-MAD, relaxation, and quasi-harmonic phonons in supercells (16-atom unit cell): 75 s on 4 vCPUs (AMD EPYC).", "The learned potential PET-OMat, relaxation, and quasi-harmonic phonons in supercells (16-atom unit cell): 80 s on 4 vCPUs (AMD EPYC).", "The learned potential PET-MAD, search for soft phonons and shears in small supercells, with nothing relaxed (16-atom unit cell, 3 irreducible q-points): 28 s on 4 vCPUs (AMD EPYC).", "The learned potential PET-OMat, search for soft phonons and shears in small supercells, with nothing relaxed (16-atom unit cell, 3 irreducible q-points): 25 s on 4 vCPUs (AMD EPYC).", "r²SCAN+rVV10 single point, 49 runs: from 15 s (32 atoms, 36 k-points) to 6.4 min (64 atoms, 36 k-points) on 16 vCPUs (AMD EPYC), summing to 2.6 h.", "r²SCAN+rVV10 single point, 11 runs (16 atoms): from 22 s (5×5×5 k-mesh) to 34 s (4×4×4 k-mesh) on 4 vCPUs (AMD EPYC), summing to 4.8 min.", "Together these used 42 vCPU-hours."]}}